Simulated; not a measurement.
{"material": "Ag on InP(001)", "family": "semiconductors under one contact", "design": {"semiconductor": "InP", "face": "(001)", "contact": "Ag"}, "name": "Ag on InP(001)", "semiconductor": "InP", "semiconductor_face": "(001)", "contact": "Ag", "contact_structure": "fcc", "contact_space_group": "Fm-3m", "spin": "none, so any magnetic order is left out", "terminating_element": null, "segregated_element": null, "method": "Periodic cells of alternating semiconductor and contact, each with two interfaces and its own orientation of the contact, which takes the strain. The learned potential PET-MAD chose each cell's endings and arrangement. Our DFT code then relaxed all but the semiconductor's middle in r²SCAN (PAW, 480 eV). A barrier joins r²SCAN's Fermi level to the bulk's HSE06 band edges through the electrostatic potential in that middle, with spin–orbit coupling in the valence edge. It and the interface energy are means of the cell's two interfaces. The interface energy is against the bulk semiconductor and the strained contact, whose strain energy is the learned potential's, at the chemical potentials given, and against the pure element for any added atoms. A relaxation has settled once its forces are under 0.12 eV/Å and the next step promises under 0.03 eV, or once they are under 0.35 eV/Å and two steps have gained under 0.03 eV.", "check_against_measurements": {"summary": "The calculated electron barriers were compared with 84 published values, for cleanly laid metals and a few silicides on 16 semiconductors, and their difference between two semiconductors under one contact was 0.42 eV off (root mean square), or 0.38 eV without two partly finished cases. Diamond, SiC, GaN and ZnO were then set aside, as their barriers had been 0.6 to 1.2 eV off in separate checks of changing the contact, and on the other eleven it was 0.30 eV off, against 0.58 eV for predicting none, with barriers that were 0.16 eV too low on average, and nearly 0.4 eV on ZnS, ZnTe and CdTe. The difference between two contacts on one III–V crystal was worse than predicting none, and so was that between two nitrides or other such compounds on Si or Ge. On Ge, counting a later comparison, six of the seven contacts that were calculated under 0.35 eV measure 0.49 to 0.60. The ordered alloys, InAs, GaSb, AlSb, AlP, BP, BAs, BeTe, CdSe, the polar faces of CdS, compound contacts on any of these but Si and Ge, hole barriers, interface energies and the effect of changing the face are unchecked.", "properties": {"electron barrier": {"bar": "missed, with an error in a change of 0.42 eV, against a bar of 0.40 and 1.50 for predicting no change, once two partly finished cases are counted", "least_change_taken_as_resolved": "0.45 eV"}}, "failed": {"a barrier's change between two contacts on one III–V crystal": "an error in a change of 0.22 eV, against a bar of 0.40 and 0.17 for predicting no change", "a barrier's change between two nitrides or other such compounds on Si or Ge": "an error in a change of 0.36 eV, against a bar of 0.40 and 0.26 for predicting no change"}}, "notes": ["every interface is clean and at 0 K; the search lets the outer 3 to 4 Å of each crystal mix, which for a reactive metal can take up most or all of the contact, as that may be only 11 Å thick", "the search is short and can miss the lowest arrangement, and the barriers have no image lowering or band bending", "the k-mesh is shifted to leave out the zone's centre, so states at a band's very edge aren't sampled; a negative barrier means that the Fermi level lies in the band, and its size is rough", "VASP supplied the band edges' small steps from the k-mesh to the true extrema, and the spin–orbit shift"], "electron_barrier_eV": 0.38, "hole_barrier_eV": 0.96, "hse06_band_gap_eV": 1.34, "interface_energy_J_per_m2": 0.76, "values_are": "means over the cells", "cells_without_a_result": 0, "barrier_standard_error_eV": 0.07, "barrier_standard_error_is": "from these cells' scatter", "chemical_potentials_against_the_elements_eV": {"In": -0.38, "P": -0.38, "Ag": 0.0}, "cells": [{"contact_face": "(100)", "contact_strains_percent": [1.7, 1.7], "area_angstrom2": 69.7, "formula": "Ag59In36P32", "electron_barrier_eV": 0.23, "hole_barrier_eV": 1.1, "interface_energy_J_per_m2": 0.7, "k_mesh": [4, 4, 1], "largest_force_eV_per_angstrom": 0.031, "relaxation_settled": true, "thickest_mixed_layer_angstrom": 0.0, "contact_atoms": 59, "contact_atoms_over_3.6_angstrom_from_the_semiconductors": 40, "structure_from_the_learned_potential": {"lattice_angstrom": [[8.349, 0.0, 0.0], [0.0, 8.349, 0.0], [-2.098, -2.078, 40.205]], "species": ["Ag", "Ag", "Ag", "Ag", "Ag", "Ag", "Ag", "Ag", "Ag", "Ag", "Ag", "Ag", "Ag", "Ag", "Ag", "Ag", "Ag", "In", "In", "In", "In", "P", "P", "P", "P", "In", "In", "In", "In", "P", "P", "P", "P", "In", "In", "In", "In", "P", "P", "P", "P", "In", "In", "In", "In", "P", "P", "P", "P", "In", "In", "In", "In", "P", "P", "P", "P", "In", "In", "In", "In", "P", "P", "P", "P", "In", "In", "In", "In", "P", "P", "P", "P", "In", "In", "In", "In", "P", "P", "P", "P", "In", "In", "In", "In", "Ag", "Ag", "Ag", "Ag", "Ag", "Ag", "Ag", "Ag", "Ag", "Ag", "Ag", "Ag", "Ag", "Ag", "Ag", "Ag", "Ag", "Ag", "Ag", "Ag", "Ag", "Ag", "Ag", "Ag", "Ag", "Ag", "Ag", "Ag", "Ag", "Ag", "Ag", "Ag", "Ag", "Ag", "Ag", "Ag", "Ag", "Ag", "Ag", "Ag", "Ag", "Ag"], "cartesian_positions_angstrom": [[4.175, 4.168, -14.565], [6.266, 2.089, -14.556], [4.174, 8.343, -14.559], [2.084, 6.247, -14.556], [2.083, 2.088, -14.555], [6.265, 6.248, -14.554], [-0.001, 8.341, -14.55], [-0.001, 4.167, -14.539], [6.254, -0.004, -12.599], [2.094, 8.342, -12.598], [2.096, 4.167, -12.559], [6.253, 4.166, -12.559], [4.173, 2.083, -12.503], [4.174, 6.254, -12.503], [-0.002, 6.168, -12.436], [-0.0, 2.161, -12.436], [-0.001, 8.34, -10.647], [6.073, 6.248, -10.458], [6.068, 2.083, -10.453], [2.275, 6.248, -10.456], [2.277, 2.082, -10.454], [6.239, 8.341, -8.87], [2.11, 8.34, -8.868], [6.256, 4.167, -8.92], [2.093, 4.166, -8.92], [4.174, 4.174, -7.421], [4.174, 8.348, -7.33], [-0.001, 4.174, -7.435], [-0.001, 8.349, -7.359], [4.175, 6.236, -5.906], [4.175, 2.11, -5.906], [0.0, 6.241, -5.92], [0.0, 2.105, -5.919], [6.262, 2.087, -4.428], [6.262, 6.262, -4.428], [2.087, 2.087, -4.428], [2.087, 6.262, -4.428], [6.262, 4.174, -2.952], [6.262, 0.0, -2.952], [2.087, 4.174, -2.952], [2.087, 0.0, -2.952], [0.0, 8.349, -1.476], [0.0, 4.174, -1.476], [4.174, 8.349, -1.476], [4.174, 4.174, -1.476], [0.0, 2.087, 0.0], [0.0, 6.262, 0.0], [4.174, 2.087, 0.0], [4.174, 6.262, 0.0], [2.087, 6.262, 1.476], [2.087, 2.087, 1.476], [6.262, 6.262, 1.476], [6.262, 2.087, 1.476], [2.087, 0.0, 2.952], [2.087, 4.174, 2.952], [6.262, 0.0, 2.952], [6.262, 4.174, 2.952], [4.174, 4.174, 4.428], [4.174, 8.349, 4.428], [0.0, 4.174, 4.428], [0.0, 0.0, 4.428], [4.175, 6.261, 5.92], [4.175, 2.086, 5.92], [0.0, 6.261, 5.91], [0.0, 2.087, 5.91], [6.268, 2.089, 7.378], [6.268, 6.263, 7.378], [2.08, 2.09, 7.377], [2.08, 6.263, 7.378], [6.294, 4.175, 8.866], [2.053, 4.175, 8.866], [6.294, 8.349, 8.867], [2.054, 8.35, 8.865], [4.173, 8.348, 10.278], [4.173, 4.174, 10.278], [-0.001, 8.348, 10.394], [8.348, 4.173, 10.395], [4.169, 2.087, 11.832], [4.168, 6.261, 11.832], [8.342, 2.086, 11.878], [8.342, 6.26, 11.878], [6.3, 2.097, 13.47], [6.301, 6.27, 13.47], [2.026, 2.095, 13.475], [2.026, 6.269, 13.475], [4.157, 0.003, 13.646], [4.154, 4.179, 13.647], [6.312, 4.18, 15.495], [2.004, 0.007, 15.498], [6.313, 0.005, 15.496], [2.005, 4.18, 15.501], [8.334, 6.268, 15.608], [8.332, 2.094, 15.608], [4.159, 2.092, 15.654], [4.158, 6.269, 15.654], [8.333, 4.179, 17.592], [8.333, 0.005, 17.592], [4.16, 4.178, 17.592], [6.256, 6.265, 17.6], [6.256, 2.092, 17.601], [2.062, 2.091, 17.601], [4.161, 0.004, 17.594], [2.062, 6.267, 17.6], [4.159, 2.092, 19.602], [2.07, 0.003, 19.606], [4.159, 6.265, 19.601], [2.071, 4.179, 19.606], [8.335, 2.091, 19.617], [6.25, 0.003, 19.606], [8.335, 6.266, 19.616], [6.25, 4.178, 19.606], [2.076, 2.091, 21.622], [8.336, 0.002, 21.626], [2.076, 6.265, 21.626], [8.336, 4.18, 21.626], [6.246, 2.091, 21.62], [4.161, 0.002, 21.62], [6.246, 6.265, 21.622], [4.161, 4.18, 21.621], [8.332, 2.09, 23.631], [6.25, 0.005, 23.642], [8.334, 6.265, 23.642], [6.249, 4.176, 23.643], [4.167, 2.091, 23.632], [2.076, 0.004, 23.64], [4.165, 6.265, 23.642], [2.076, 4.177, 23.64]]}, "structure_relaxed_in_r2scan": {"lattice_angstrom": [[8.349, 0.0, 0.0], [0.0, 8.349, 0.0], [-2.101, -2.076, 40.11]], "species": ["Ag", "Ag", "Ag", "Ag", "Ag", "Ag", "Ag", "Ag", "Ag", "Ag", "Ag", "Ag", "Ag", "Ag", "Ag", "Ag", "Ag", "In", "In", "In", "In", "P", "P", "P", "P", "In", "In", "In", "In", "P", "P", "P", "P", "In", "In", "In", "In", "P", "P", "P", "P", "In", "In", "In", "In", "P", "P", "P", "P", "In", "In", "In", "In", "P", "P", "P", "P", "In", "In", "In", "In", "P", "P", "P", "P", "In", "In", "In", "In", "P", "P", "P", "P", "In", "In", "In", "In", "P", "P", "P", "P", "In", "In", "In", "In", "Ag", "Ag", "Ag", "Ag", "Ag", "Ag", "Ag", "Ag", "Ag", "Ag", "Ag", "Ag", "Ag", "Ag", "Ag", "Ag", "Ag", "Ag", "Ag", "Ag", "Ag", "Ag", "Ag", "Ag", "Ag", "Ag", "Ag", "Ag", "Ag", "Ag", "Ag", "Ag", "Ag", "Ag", "Ag", "Ag", "Ag", "Ag", "Ag", "Ag", "Ag", "Ag"], "cartesian_positions_angstrom": [[4.173, 4.165, -14.554], [6.265, 2.083, -14.528], [4.172, 8.34, -14.549], [2.083, 6.249, -14.526], [2.083, 2.082, -14.526], [6.264, 6.248, -14.528], [0.001, 8.339, -14.536], [-0.0, 4.165, -14.525], [6.243, -0.008, -12.588], [2.102, 8.34, -12.584], [2.096, 4.165, -12.553], [6.25, 4.164, -12.554], [4.172, 2.085, -12.504], [4.172, 6.246, -12.503], [-0.0, 6.161, -12.427], [-0.0, 2.168, -12.426], [-0.003, 8.339, -10.658], [6.07, 6.244, -10.464], [6.067, 2.088, -10.463], [2.273, 6.248, -10.461], [2.274, 2.084, -10.461], [6.236, 8.341, -8.886], [2.117, 8.341, -8.878], [6.263, 4.167, -8.924], [2.083, 4.167, -8.925], [4.172, 4.171, -7.44], [4.175, 8.345, -7.339], [0.0, 4.171, -7.446], [0.002, 8.345, -7.367], [4.175, 6.234, -5.905], [4.175, 2.108, -5.905], [-0.001, 6.24, -5.915], [-0.001, 2.103, -5.915], [6.262, 2.087, -4.428], [6.262, 6.262, -4.428], [2.087, 2.087, -4.428], [2.087, 6.262, -4.428], [6.262, 4.174, -2.952], [6.262, 0.0, -2.952], [2.087, 4.174, -2.952], [2.087, 0.0, -2.952], [0.0, 8.349, -1.476], [0.0, 4.174, -1.476], [4.174, 8.349, -1.476], [4.174, 4.174, -1.476], [0.0, 2.087, 0.0], [0.0, 6.262, 0.0], [4.174, 2.087, 0.0], [4.174, 6.262, 0.0], [2.087, 6.262, 1.476], [2.087, 2.087, 1.476], [6.262, 6.262, 1.476], [6.262, 2.087, 1.476], [2.087, 0.0, 2.952], [2.087, 4.174, 2.952], [6.262, 0.0, 2.952], [6.262, 4.174, 2.952], [4.174, 4.174, 4.428], [4.174, 8.349, 4.428], [0.0, 4.174, 4.428], [0.0, 0.0, 4.428], [4.173, 6.262, 5.915], [4.174, 2.088, 5.916], [-0.001, 6.262, 5.9], [-0.003, 2.087, 5.902], [6.267, 2.088, 7.39], [6.269, 6.262, 7.386], [2.078, 2.088, 7.387], [2.077, 6.262, 7.387], [6.289, 4.178, 8.871], [2.053, 4.175, 8.868], [6.289, 8.347, 8.87], [2.053, 8.349, 8.868], [4.17, 8.35, 10.292], [4.17, 4.176, 10.293], [-0.003, 8.35, 10.412], [8.346, 4.174, 10.412], [4.169, 2.089, 11.854], [4.164, 6.263, 11.867], [8.34, 2.088, 11.892], [8.343, 6.263, 11.891], [6.307, 2.092, 13.494], [6.313, 6.266, 13.496], [2.024, 2.091, 13.493], [2.015, 6.266, 13.505], [4.162, 0.001, 13.692], [4.16, 4.181, 13.693], [6.327, 4.18, 15.522], [1.996, 0.008, 15.527], [6.327, 0.002, 15.522], [1.996, 4.174, 15.528], [8.336, 6.265, 15.636], [8.334, 2.091, 15.634], [4.16, 2.091, 15.686], [4.165, 6.266, 15.691], [8.334, 4.177, 17.618], [8.334, 0.005, 17.618], [4.161, 4.176, 17.622], [6.253, 6.265, 17.625], [6.251, 2.091, 17.618], [2.069, 2.091, 17.62], [4.162, 0.006, 17.622], [2.068, 6.266, 17.617], [4.161, 2.091, 19.614], [2.065, 0.001, 19.606], [4.157, 6.265, 19.608], [2.065, 4.181, 19.606], [8.333, 2.091, 19.631], [6.256, 0.005, 19.606], [8.338, 6.265, 19.626], [6.256, 4.177, 19.606], [2.078, 2.09, 21.599], [8.334, -0.001, 21.609], [2.079, 6.265, 21.612], [8.334, 4.182, 21.609], [6.241, 2.09, 21.599], [4.161, -0.001, 21.595], [6.242, 6.265, 21.598], [4.161, 4.182, 21.595], [8.327, 2.09, 23.574], [6.245, 0.008, 23.594], [8.327, 6.264, 23.586], [6.245, 4.172, 23.594], [4.168, 2.09, 23.58], [2.076, 0.007, 23.589], [4.167, 6.264, 23.593], [2.076, 4.173, 23.59]]}}, {"contact_face": "(111)", "contact_strains_percent": [1.7, -2.2], "area_angstrom2": 87.1, "formula": "Ag73In40P35", "electron_barrier_eV": 0.39, "hole_barrier_eV": 0.94, "interface_energy_J_per_m2": 0.76, "rough_electron_barriers_at_the_semiconductors_upper_and_lower_faces_from_the_field_in_its_middle_eV": [0.33, 0.46], "k_mesh": [6, 2, 1], "largest_force_eV_per_angstrom": 0.046, "relaxation_settled": true, "thickest_mixed_layer_angstrom": 0.0, "contact_atoms": 73, "contact_atoms_over_3.6_angstrom_from_the_semiconductors": 48, "structure_from_the_learned_potential": {"lattice_angstrom": [[4.174, 4.174, 0.0], [-12.523, 8.349, 0.0], [5.241, -1.275, 37.425]], "species": ["Ag", "Ag", "Ag", "Ag", "Ag", "Ag", "Ag", "Ag", "Ag", "Ag", "Ag", "Ag", "Ag", "Ag", "Ag", "Ag", "Ag", "Ag", "Ag", "Ag", "Ag", "Ag", "Ag", "Ag", "In", "In", "In", "In", "In", "P", "P", "P", "P", "P", "In", "In", "In", "In", "In", "P", "P", "P", "P", "P", "In", "In", "In", "In", "In", "P", "P", "P", "P", "P", "In", "In", "In", "In", "In", "P", "P", "P", "P", "P", "In", "In", "In", "In", "In", "P", "P", "P", "P", "P", "In", "In", "In", "In", "In", "P", "P", "P", "P", "P", "In", "In", "In", "In", "In", "P", "P", "P", "P", "P", "In", "In", "In", "In", "In", "Ag", "Ag", "Ag", "Ag", "Ag", "Ag", "Ag", "Ag", "Ag", "Ag", "Ag", "Ag", "Ag", "Ag", "Ag", "Ag", "Ag", "Ag", "Ag", "Ag", "Ag", "Ag", "Ag", "Ag", "Ag", "Ag", "Ag", "Ag", "Ag", "Ag", "Ag", "Ag", "Ag", "Ag", "Ag", "Ag", "Ag", "Ag", "Ag", "Ag", "Ag", "Ag", "Ag", "Ag", "Ag", "Ag", "Ag", "Ag", "Ag"], "cartesian_positions_angstrom": [[-4.746, 9.177, -15.15], [-4.081, 6.393, -15.146], [-9.611, 7.836, -15.126], [-6.134, 4.324, -15.132], [-7.558, 9.89, -15.107], [-6.854, 7.129, -15.122], [-1.27, 5.701, -15.111], [2.21, 2.262, -15.092], [-0.579, 2.942, -15.089], [0.107, 0.137, -15.062], [1.489, 5.026, -15.061], [-3.376, 3.624, -15.038], [-5.879, 10.399, -12.861], [-2.527, 6.911, -12.835], [-7.365, 5.51, -12.793], [-10.805, 8.986, -12.735], [-1.045, 1.349, -12.709], [-5.242, 7.626, -12.734], [1.021, 3.411, -12.648], [-1.786, 4.118, -12.643], [0.255, 6.212, -12.622], [-4.571, 4.86, -12.61], [-8.662, 11.069, -12.599], [-8.014, 8.284, -12.587], [-6.166, 6.265, -10.431], [-10.247, 10.427, -10.364], [-1.552, 6.22, -10.369], [-2.344, 2.105, -10.347], [-6.858, 10.434, -10.342], [-2.045, 8.337, -8.929], [-6.291, 8.34, -8.909], [-10.462, 8.325, -8.887], [-2.063, 4.187, -8.868], [2.085, 4.174, -8.872], [-0.008, 0.018, -7.368], [-4.165, 8.354, -7.446], [-8.366, 8.303, -7.38], [0.01, 4.155, -7.359], [-4.168, 4.214, -7.376], [0.001, 2.084, -5.883], [-8.348, 6.23, -5.91], [-8.351, 10.421, -5.923], [0.004, 6.273, -5.917], [-4.173, 6.294, -5.914], [-6.262, 10.436, -4.428], [-2.087, 6.262, -4.428], [-6.262, 6.262, -4.428], [2.087, 2.087, -4.428], [-2.087, 2.087, -4.428], [-10.436, 8.349, -2.952], [-6.262, 4.174, -2.952], [-6.262, 8.349, -2.952], [2.087, 4.174, -2.952], [-2.087, 4.174, -2.952], [-4.174, 8.349, -1.476], [0.0, 4.174, -1.476], [-4.174, 4.174, -1.476], [-8.349, 8.349, -1.476], [0.0, 0.0, -1.476], [-8.349, 6.262, 0.0], [0.0, 6.262, 0.0], [-4.174, 6.262, 0.0], [-8.349, 10.436, 0.0], [0.0, 2.087, 0.0], [-2.087, 6.262, 1.476], [2.087, 2.087, 1.476], [-2.087, 2.087, 1.476], [-6.262, 6.262, 1.476], [-6.262, 10.436, 1.476], [-6.262, 4.174, 2.952], [2.087, 4.174, 2.952], [-2.087, 4.174, 2.952], [-6.262, 8.349, 2.952], [-10.436, 8.349, 2.952], [0.0, 4.174, 4.428], [-8.349, 8.349, 4.428], [0.0, 0.0, 4.428], [-4.174, 4.174, 4.428], [-4.174, 8.349, 4.428], [-0.027, 6.262, 5.911], [-8.346, 10.435, 5.887], [0.002, 2.085, 5.926], [-4.156, 6.26, 5.913], [-8.343, 6.262, 5.926], [2.119, 2.066, 7.381], [-6.231, 6.299, 7.385], [-6.287, 10.45, 7.379], [-2.12, 2.022, 7.366], [-2.091, 6.267, 7.414], [-10.439, 8.345, 8.896], [2.081, 4.135, 8.898], [-6.255, 8.381, 8.899], [-2.1, 4.115, 8.898], [-6.277, 4.219, 8.938], [0.025, 3.546, 10.352], [-4.219, 8.966, 10.384], [-8.34, 8.142, 10.39], [-0.013, 0.235, 10.394], [-4.175, 4.206, 10.507], [-1.879, 6.148, 10.631], [-8.651, 6.567, 12.658], [0.381, 1.836, 12.65], [-5.855, 5.938, 12.695], [-2.416, 2.476, 12.692], [-6.566, 8.721, 12.708], [-9.337, 9.435, 12.717], [2.464, 3.871, 12.72], [-7.285, 11.505, 12.719], [-0.33, 4.632, 12.842], [-3.776, 7.956, 12.885], [-3.117, 5.231, 12.933], [-0.991, 7.355, 12.944], [-7.083, 7.128, 15.106], [1.963, 2.258, 15.086], [-9.853, 7.819, 15.095], [-0.811, 2.952, 15.133], [-0.104, 0.192, 15.122], [-5.004, 9.232, 15.149], [1.295, 5.051, 15.15], [-7.769, 9.922, 15.14], [-6.381, 4.366, 15.22], [-4.314, 6.427, 15.238], [-1.509, 5.741, 15.25], [-3.577, 3.636, 15.254], [-7.581, 5.557, 17.549], [-4.794, 4.845, 17.595], [-5.504, 7.64, 17.549], [-2.706, 6.938, 17.59], [0.09, 6.224, 17.58], [-1.299, 1.362, 17.533], [-11.04, 9.022, 17.515], [-1.994, 4.142, 17.577], [0.786, 3.446, 17.522], [-8.968, 11.108, 17.514], [-6.183, 10.42, 17.54], [-8.273, 8.329, 17.525], [-3.9, 8.137, 19.93], [-1.11, 7.427, 19.942], [-5.987, 6.045, 19.948], [-3.197, 5.339, 19.941], [-0.412, 4.635, 19.928], [2.375, 3.931, 19.93], [-7.367, 11.599, 19.922], [-2.488, 2.543, 19.92], [0.297, 1.854, 19.926], [-9.459, 9.515, 19.948], [-6.681, 8.819, 19.952], [-8.764, 6.745, 19.945]]}, "structure_relaxed_in_r2scan": {"lattice_angstrom": [[4.174, 4.174, 0.0], [-12.523, 8.349, 0.0], [5.241, -1.246, 37.398]], "species": ["Ag", "Ag", "Ag", "Ag", "Ag", "Ag", "Ag", "Ag", "Ag", "Ag", "Ag", "Ag", "Ag", "Ag", "Ag", "Ag", "Ag", "Ag", "Ag", "Ag", "Ag", "Ag", "Ag", "Ag", "In", "In", "In", "In", "In", "P", "P", "P", "P", "P", "In", "In", "In", "In", "In", "P", "P", "P", "P", "P", "In", "In", "In", "In", "In", "P", "P", "P", "P", "P", "In", "In", "In", "In", "In", "P", "P", "P", "P", "P", "In", "In", "In", "In", "In", "P", "P", "P", "P", "P", "In", "In", "In", "In", "In", "P", "P", "P", "P", "P", "In", "In", "In", "In", "In", "P", "P", "P", "P", "P", "In", "In", "In", "In", "In", "Ag", "Ag", "Ag", "Ag", "Ag", "Ag", "Ag", "Ag", "Ag", "Ag", "Ag", "Ag", "Ag", "Ag", "Ag", "Ag", "Ag", "Ag", "Ag", "Ag", "Ag", "Ag", "Ag", "Ag", "Ag", "Ag", "Ag", "Ag", "Ag", "Ag", "Ag", "Ag", "Ag", "Ag", "Ag", "Ag", "Ag", "Ag", "Ag", "Ag", "Ag", "Ag", "Ag", "Ag", "Ag", "Ag", "Ag", "Ag", "Ag"], "cartesian_positions_angstrom": [[-4.75, 9.169, -15.144], [-4.071, 6.384, -15.14], [-9.616, 7.835, -15.122], [-6.13, 4.315, -15.128], [-7.555, 9.888, -15.118], [-6.851, 7.119, -15.118], [-1.261, 5.696, -15.1], [2.214, 2.26, -15.073], [-0.582, 2.943, -15.089], [0.106, 0.136, -15.054], [1.49, 5.025, -15.066], [-3.379, 3.618, -15.044], [-5.88, 10.398, -12.88], [-2.526, 6.914, -12.837], [-7.365, 5.51, -12.782], [-10.815, 8.987, -12.722], [-1.056, 1.347, -12.736], [-5.247, 7.621, -12.737], [1.01, 3.406, -12.666], [-1.795, 4.11, -12.66], [0.246, 6.212, -12.604], [-4.578, 4.866, -12.648], [-8.659, 11.051, -12.586], [-8.018, 8.282, -12.671], [-6.132, 6.255, -10.428], [-10.29, 10.458, -10.364], [-1.589, 6.222, -10.365], [-2.256, 2.105, -10.366], [-6.789, 10.46, -10.358], [-2.057, 8.339, -8.903], [-6.296, 8.349, -8.909], [-10.462, 8.352, -8.863], [-2.078, 4.185, -8.846], [2.082, 4.187, -8.84], [-0.004, 0.015, -7.359], [-4.177, 8.358, -7.438], [-8.363, 8.308, -7.381], [0.001, 4.159, -7.357], [-4.178, 4.211, -7.366], [-0.001, 2.086, -5.878], [-8.349, 6.236, -5.904], [-8.349, 10.42, -5.912], [0.002, 6.273, -5.905], [-4.176, 6.296, -5.906], [-6.262, 10.436, -4.428], [-2.087, 6.262, -4.428], [-6.262, 6.262, -4.428], [2.087, 2.087, -4.428], [-2.087, 2.087, -4.428], [-10.436, 8.349, -2.952], [-6.262, 4.174, -2.952], [-6.262, 8.349, -2.952], [2.087, 4.174, -2.952], [-2.087, 4.174, -2.952], [-4.174, 8.349, -1.476], [0.0, 4.174, -1.476], [-4.174, 4.174, -1.476], [-8.349, 8.349, -1.476], [0.0, 0.0, -1.476], [-8.349, 6.262, 0.0], [0.0, 6.262, 0.0], [-4.174, 6.262, 0.0], [-8.349, 10.436, 0.0], [0.0, 2.087, 0.0], [-2.087, 6.262, 1.476], [2.087, 2.087, 1.476], [-2.087, 2.087, 1.476], [-6.262, 6.262, 1.476], [-6.262, 10.436, 1.476], [-6.262, 4.174, 2.952], [2.087, 4.174, 2.952], [-2.087, 4.174, 2.952], [-6.262, 8.349, 2.952], [-10.436, 8.349, 2.952], [0.0, 4.174, 4.428], [-8.349, 8.349, 4.428], [0.0, 0.0, 4.428], [-4.174, 4.174, 4.428], [-4.174, 8.349, 4.428], [-0.027, 6.262, 5.902], [-8.345, 10.435, 5.884], [0.004, 2.086, 5.912], [-4.168, 6.262, 5.903], [-8.351, 6.262, 5.912], [2.118, 2.072, 7.378], [-6.244, 6.287, 7.374], [-6.283, 10.445, 7.38], [-2.115, 2.029, 7.352], [-2.098, 6.261, 7.401], [-10.43, 8.346, 8.877], [2.093, 4.151, 8.868], [-6.27, 8.364, 8.875], [-2.106, 4.116, 8.89], [-6.288, 4.211, 8.921], [0.055, 3.544, 10.349], [-4.237, 8.91, 10.385], [-8.343, 8.24, 10.418], [-0.004, 0.248, 10.387], [-4.188, 4.204, 10.501], [-1.793, 6.084, 10.661], [-8.657, 6.549, 12.649], [0.373, 1.827, 12.668], [-5.867, 5.927, 12.762], [-2.409, 2.465, 12.768], [-6.574, 8.711, 12.735], [-9.346, 9.409, 12.766], [2.47, 3.857, 12.725], [-7.285, 11.495, 12.725], [-0.32, 4.619, 12.859], [-3.785, 7.956, 12.906], [-3.124, 5.224, 12.939], [-0.987, 7.346, 12.949], [-7.087, 7.128, 15.123], [1.967, 2.256, 15.097], [-9.853, 7.811, 15.109], [-0.812, 2.956, 15.156], [-0.098, 0.198, 15.119], [-5.006, 9.239, 15.162], [1.303, 5.045, 15.161], [-7.764, 9.931, 15.156], [-6.386, 4.36, 15.231], [-4.316, 6.44, 15.254], [-1.506, 5.738, 15.262], [-3.578, 3.636, 15.269], [-7.58, 5.566, 17.553], [-4.79, 4.852, 17.584], [-5.508, 7.652, 17.56], [-2.711, 6.944, 17.592], [0.1, 6.224, 17.576], [-1.294, 1.36, 17.526], [-11.036, 9.028, 17.508], [-1.991, 4.143, 17.588], [0.793, 3.452, 17.525], [-8.961, 11.112, 17.504], [-6.182, 10.426, 17.548], [-8.271, 8.336, 17.514], [-3.91, 8.153, 19.924], [-1.113, 7.437, 19.922], [-5.989, 6.061, 19.935], [-3.203, 5.352, 19.936], [-0.406, 4.646, 19.923], [2.385, 3.939, 19.918], [-7.369, 11.613, 19.907], [-2.488, 2.546, 19.912], [0.292, 1.86, 19.907], [-9.463, 9.53, 19.932], [-6.69, 8.835, 19.948], [-8.768, 6.761, 19.932]]}}, {"contact_face": "(100)", "contact_strains_percent": [1.7, 1.7], "area_angstrom2": 87.1, "formula": "Ag73In45P40", "electron_barrier_eV": 0.31, "hole_barrier_eV": 1.03, "interface_energy_J_per_m2": 0.82, "k_mesh": [4, 4, 1], "largest_force_eV_per_angstrom": 0.033, "relaxation_settled": true, "thickest_mixed_layer_angstrom": 0.0, "contact_atoms": 73, "contact_atoms_over_3.6_angstrom_from_the_semiconductors": 50, "structure_from_the_learned_potential": {"lattice_angstrom": [[4.174, 8.349, 0.0], [-8.349, 4.174, 0.0], [-4.777, -0.268, 40.382]], "species": ["Ag", "Ag", "Ag", "Ag", "Ag", "Ag", "Ag", "Ag", "Ag", "Ag", "Ag", "Ag", "Ag", "Ag", "Ag", "Ag", "Ag", "Ag", "Ag", "Ag", "Ag", "In", "In", "In", "In", "In", "P", "P", "P", "P", "P", "In", "In", "In", "In", "In", "P", "P", "P", "P", "P", "In", "In", "In", "In", "In", "P", "P", "P", "P", "P", "In", "In", "In", "In", "In", "P", "P", "P", "P", "P", "In", "In", "In", "In", "In", "P", "P", "P", "P", "P", "In", "In", "In", "In", "In", "P", "P", "P", "P", "P", "In", "In", "In", "In", "In", "P", "P", "P", "P", "P", "In", "In", "In", "In", "In", "P", "P", "P", "P", "P", "In", "In", "In", "In", "In", "Ag", "Ag", "Ag", "Ag", "Ag", "Ag", "Ag", "Ag", "Ag", "Ag", "Ag", "Ag", "Ag", "Ag", "Ag", "Ag", "Ag", "Ag", "Ag", "Ag", "Ag", "Ag", "Ag", "Ag", "Ag", "Ag", "Ag", "Ag", "Ag", "Ag", "Ag", "Ag", "Ag", "Ag", "Ag", "Ag", "Ag", "Ag", "Ag", "Ag", "Ag", "Ag", "Ag", "Ag", "Ag", "Ag", "Ag", "Ag", "Ag", "Ag", "Ag", "Ag"], "cartesian_positions_angstrom": [[-4.17, 8.382, -14.73], [-3.77, 11.368, -14.661], [-4.566, 5.403, -14.658], [-4.984, 2.549, -14.645], [0.829, 1.698, -14.643], [1.216, 4.63, -14.627], [-1.2, 7.961, -14.629], [-2.077, 2.122, -14.581], [-1.633, 4.997, -14.578], [1.65, 7.597, -14.572], [-2.575, 9.634, -12.765], [-5.766, 7.14, -12.752], [-5.391, 10.063, -12.693], [-2.945, 6.708, -12.697], [-6.248, 4.204, -12.6], [0.006, 6.295, -12.571], [-3.309, 3.829, -12.515], [3.341, 8.766, -12.512], [0.351, 9.303, -12.482], [-0.339, 3.284, -12.467], [-4.161, 8.393, -10.732], [-2.092, 2.088, -10.425], [-1.405, 10.45, -10.422], [-6.922, 6.227, -10.431], [-1.613, 6.232, -10.32], [1.604, 6.271, -10.308], [-2.054, 8.379, -8.909], [-6.292, 8.299, -8.91], [-6.261, 4.164, -8.976], [-2.072, 4.169, -8.867], [2.073, 8.349, -8.873], [0.016, 8.386, -7.336], [-4.195, 4.24, -7.43], [-4.174, 8.349, -7.403], [0.017, -0.064, -7.432], [-0.014, 4.136, -7.335], [-4.182, 2.149, -5.915], [-4.172, 6.279, -5.909], [-4.175, 10.418, -5.91], [0.009, 2.023, -5.914], [0.002, 6.26, -5.906], [2.087, 6.262, -4.428], [-2.087, 2.087, -4.428], [-2.087, 6.262, -4.428], [-2.087, 10.436, -4.428], [-6.262, 6.262, -4.428], [2.087, 8.349, -2.952], [-2.087, 4.174, -2.952], [-2.087, 8.349, -2.952], [-6.262, 4.174, -2.952], [2.087, 4.174, -2.952], [-4.174, 8.349, -1.476], [0.0, 0.0, -1.476], [0.0, 4.174, -1.476], [0.0, 8.349, -1.476], [-4.174, 4.174, -1.476], [-4.174, 10.436, 0.0], [0.0, 2.087, 0.0], [0.0, 6.262, 0.0], [-4.174, 2.087, 0.0], [-4.174, 6.262, 0.0], [-2.087, 6.262, 1.476], [-2.087, 10.436, 1.476], [-6.262, 6.262, 1.476], [2.087, 6.262, 1.476], [-2.087, 2.087, 1.476], [-2.087, 8.349, 2.952], [-6.262, 4.174, 2.952], [2.087, 4.174, 2.952], [2.087, 8.349, 2.952], [-2.087, 4.174, 2.952], [0.0, 4.174, 4.428], [0.0, 8.349, 4.428], [-4.174, 4.174, 4.428], [-4.174, 8.349, 4.428], [0.0, 0.0, 4.428], [-0.005, 6.262, 5.911], [-4.168, 2.085, 5.911], [-4.176, 6.261, 5.909], [-4.174, 10.436, 5.913], [0.003, 2.086, 5.91], [-6.262, 6.262, 7.379], [2.082, 6.266, 7.376], [-2.081, 2.086, 7.38], [-2.094, 6.262, 7.381], [-2.083, 10.436, 7.374], [-2.106, 8.349, 8.862], [2.057, 4.174, 8.861], [-6.229, 4.174, 8.864], [-2.09, 4.172, 8.868], [2.109, 8.35, 8.867], [-0.002, 8.35, 10.315], [-4.211, 8.383, 10.323], [-4.135, 12.48, 10.328], [-0.025, 4.175, 10.356], [-4.152, 4.167, 10.363], [-4.178, 6.3, 11.859], [0.007, 2.046, 11.857], [0.006, 6.271, 11.864], [-4.178, 10.428, 11.875], [-0.019, 10.422, 11.879], [-2.102, 1.399, 13.306], [-2.074, 6.93, 13.312], [-6.258, 6.272, 13.408], [2.107, 6.525, 13.405], [-2.129, 10.164, 13.428], [-3.562, 4.247, 13.717], [-0.569, 4.059, 13.722], [-3.888, 11.87, 15.56], [-4.396, 8.958, 15.559], [-1.473, 8.496, 15.593], [1.537, 8.166, 15.594], [1.12, 5.194, 15.676], [-5.231, 3.112, 15.688], [-4.768, 6.011, 15.729], [0.641, 2.294, 15.739], [-1.859, 5.58, 15.739], [-2.264, 2.73, 15.748], [-0.158, 6.896, 17.637], [0.219, 9.754, 17.642], [2.766, 6.472, 17.656], [-2.708, 10.181, 17.661], [-3.107, 7.298, 17.677], [-1.008, 1.005, 17.68], [-5.992, 7.722, 17.711], [-6.473, 4.761, 17.713], [-0.568, 3.961, 17.726], [-3.546, 4.351, 17.728], [-1.841, 5.622, 19.687], [-2.267, 2.681, 19.687], [1.492, 8.118, 19.694], [1.084, 5.219, 19.7], [-4.774, 6.03, 19.707], [-5.198, 3.086, 19.693], [-1.431, 8.529, 19.69], [0.661, 2.28, 19.711], [-3.942, 11.867, 19.712], [-4.35, 8.962, 19.712], [-3.514, 4.356, 21.709], [0.241, 9.787, 21.704], [-0.187, 6.866, 21.714], [-0.597, 3.948, 21.725], [-6.432, 4.775, 21.711], [-2.679, 10.2, 21.707], [-3.104, 7.278, 21.71], [-1.007, 1.025, 21.714], [2.743, 6.449, 21.72], [-6.023, 7.703, 21.724], [-5.192, 3.099, 23.728], [-1.451, 8.548, 23.722], [-1.872, 5.635, 23.742], [-2.274, 2.681, 23.729], [-3.911, 11.861, 23.722], [-4.342, 8.957, 23.731], [-4.767, 6.027, 23.74], [1.492, 8.119, 23.707], [1.082, 5.205, 23.733], [0.681, 2.249, 23.741]]}, "structure_relaxed_in_r2scan": {"lattice_angstrom": [[4.174, 8.349, 0.0], [-8.349, 4.174, 0.0], [-4.772, -0.26, 40.431]], "species": ["Ag", "Ag", "Ag", "Ag", "Ag", "Ag", "Ag", "Ag", "Ag", "Ag", "Ag", "Ag", "Ag", "Ag", "Ag", "Ag", "Ag", "Ag", "Ag", "Ag", "Ag", "In", "In", "In", "In", "In", "P", "P", "P", "P", "P", "In", "In", "In", "In", "In", "P", "P", "P", "P", "P", "In", "In", "In", "In", "In", "P", "P", "P", "P", "P", "In", "In", "In", "In", "In", "P", "P", "P", "P", "P", "In", "In", "In", "In", "In", "P", "P", "P", "P", "P", "In", "In", "In", "In", "In", "P", "P", "P", "P", "P", "In", "In", "In", "In", "In", "P", "P", "P", "P", "P", "In", "In", "In", "In", "In", "P", "P", "P", "P", "P", "In", "In", "In", "In", "In", "Ag", "Ag", "Ag", "Ag", "Ag", "Ag", "Ag", "Ag", "Ag", "Ag", "Ag", "Ag", "Ag", "Ag", "Ag", "Ag", "Ag", "Ag", "Ag", "Ag", "Ag", "Ag", "Ag", "Ag", "Ag", "Ag", "Ag", "Ag", "Ag", "Ag", "Ag", "Ag", "Ag", "Ag", "Ag", "Ag", "Ag", "Ag", "Ag", "Ag", "Ag", "Ag", "Ag", "Ag", "Ag", "Ag", "Ag", "Ag", "Ag", "Ag", "Ag", "Ag"], "cartesian_positions_angstrom": [[-4.171, 8.379, -14.737], [-3.778, 11.375, -14.675], [-4.559, 5.392, -14.668], [-5.005, 2.544, -14.657], [0.841, 1.695, -14.651], [1.217, 4.616, -14.63], [-1.202, 7.967, -14.633], [-2.081, 2.12, -14.589], [-1.631, 4.995, -14.58], [1.644, 7.6, -14.571], [-2.584, 9.645, -12.757], [-5.752, 7.111, -12.742], [-5.384, 10.077, -12.694], [-2.944, 6.696, -12.698], [-6.252, 4.199, -12.605], [0.008, 6.294, -12.559], [-3.31, 3.819, -12.543], [3.329, 8.77, -12.529], [0.349, 9.338, -12.482], [-0.347, 3.262, -12.477], [-4.166, 8.394, -10.749], [-2.088, 2.091, -10.418], [-1.456, 10.466, -10.408], [-6.922, 6.23, -10.417], [-1.637, 6.24, -10.314], [1.633, 6.285, -10.306], [-2.058, 8.387, -8.888], [-6.281, 8.305, -8.901], [-6.263, 4.178, -8.95], [-2.08, 4.162, -8.859], [2.082, 8.365, -8.859], [0.017, 8.383, -7.338], [-4.195, 4.244, -7.423], [-4.172, 8.348, -7.393], [0.02, -0.066, -7.422], [-0.012, 4.139, -7.343], [-4.181, 2.146, -5.909], [-4.172, 6.28, -5.898], [-4.177, 10.418, -5.9], [0.008, 2.031, -5.909], [0.002, 6.26, -5.9], [2.087, 6.262, -4.428], [-2.087, 2.087, -4.428], [-2.087, 6.262, -4.428], [-2.087, 10.436, -4.428], [-6.262, 6.262, -4.428], [2.087, 8.349, -2.952], [-2.087, 4.174, -2.952], [-2.087, 8.349, -2.952], [-6.262, 4.174, -2.952], [2.087, 4.174, -2.952], [-4.174, 8.349, -1.476], [0.0, 0.0, -1.476], [0.0, 4.174, -1.476], [0.0, 8.349, -1.476], [-4.174, 4.174, -1.476], [-4.174, 10.436, 0.0], [0.0, 2.087, 0.0], [0.0, 6.262, 0.0], [-4.174, 2.087, 0.0], [-4.174, 6.262, 0.0], [-2.087, 6.262, 1.476], [-2.087, 10.436, 1.476], [-6.262, 6.262, 1.476], [2.087, 6.262, 1.476], [-2.087, 2.087, 1.476], [-2.087, 8.349, 2.952], [-6.262, 4.174, 2.952], [2.087, 4.174, 2.952], [2.087, 8.349, 2.952], [-2.087, 4.174, 2.952], [0.0, 4.174, 4.428], [0.0, 8.349, 4.428], [-4.174, 4.174, 4.428], [-4.174, 8.349, 4.428], [0.0, 0.0, 4.428], [-0.008, 6.262, 5.904], [-4.168, 2.085, 5.904], [-4.177, 6.261, 5.903], [-4.175, 10.436, 5.907], [0.001, 2.087, 5.903], [-6.263, 6.259, 7.379], [2.079, 6.262, 7.376], [-2.082, 2.08, 7.382], [-2.094, 6.264, 7.384], [-2.082, 10.43, 7.378], [-2.106, 8.348, 8.862], [2.056, 4.172, 8.851], [-6.233, 4.171, 8.852], [-2.089, 4.171, 8.854], [2.101, 8.344, 8.858], [-0.001, 8.348, 10.319], [-4.216, 8.376, 10.321], [-4.14, 12.48, 10.316], [-0.023, 4.17, 10.347], [-4.153, 4.169, 10.35], [-4.174, 6.29, 11.842], [-0.014, 2.044, 11.832], [0.021, 6.26, 11.851], [-4.179, 10.428, 11.852], [-0.04, 10.431, 11.86], [-2.123, 1.399, 13.289], [-2.061, 6.921, 13.298], [-6.274, 6.174, 13.372], [2.121, 6.512, 13.399], [-2.14, 10.221, 13.421], [-3.528, 4.264, 13.724], [-0.601, 4.044, 13.725], [-3.87, 11.875, 15.575], [-4.401, 8.976, 15.583], [-1.494, 8.498, 15.57], [1.549, 8.175, 15.583], [1.122, 5.193, 15.667], [-5.226, 3.116, 15.677], [-4.786, 6.014, 15.712], [0.658, 2.308, 15.725], [-1.868, 5.572, 15.742], [-2.257, 2.736, 15.75], [-0.167, 6.907, 17.628], [0.221, 9.756, 17.63], [2.763, 6.482, 17.647], [-2.699, 10.187, 17.658], [-3.117, 7.292, 17.67], [-0.997, 1.012, 17.675], [-5.98, 7.722, 17.712], [-6.481, 4.769, 17.723], [-0.553, 3.97, 17.734], [-3.566, 4.347, 17.729], [-1.848, 5.626, 19.688], [-2.265, 2.678, 19.686], [1.487, 8.124, 19.696], [1.09, 5.228, 19.703], [-4.775, 6.04, 19.734], [-5.201, 3.084, 19.699], [-1.438, 8.527, 19.69], [0.673, 2.287, 19.729], [-3.943, 11.869, 19.718], [-4.348, 8.964, 19.715], [-3.502, 4.361, 21.728], [0.23, 9.786, 21.713], [-0.188, 6.859, 21.722], [-0.601, 3.951, 21.736], [-6.418, 4.772, 21.739], [-2.68, 10.202, 21.729], [-3.101, 7.283, 21.73], [-1.0, 1.036, 21.726], [2.746, 6.458, 21.737], [-6.041, 7.713, 21.758], [-5.184, 3.101, 23.761], [-1.448, 8.554, 23.752], [-1.878, 5.64, 23.774], [-2.273, 2.683, 23.753], [-3.909, 11.86, 23.76], [-4.344, 8.957, 23.767], [-4.763, 6.033, 23.773], [1.494, 8.131, 23.72], [1.078, 5.215, 23.762], [0.685, 2.251, 23.776]]}}, {"contact_face": "(110)", "contact_strains_percent": [1.7, -4.1], "area_angstrom2": 69.7, "formula": "Ag54In32P32", "electron_barrier_eV": 0.57, "hole_barrier_eV": 0.76, "interface_energy_J_per_m2": 0.74, "k_mesh": [4, 4, 1], "largest_force_eV_per_angstrom": 0.03, "relaxation_settled": true, "thickest_mixed_layer_angstrom": 0.0, "contact_atoms": 54, "contact_atoms_over_3.6_angstrom_from_the_semiconductors": 32, "structure_from_the_learned_potential": {"lattice_angstrom": [[8.349, 0.0, 0.0], [0.0, 8.349, 0.0], [2.091, 0.628, 36.752]], "species": ["Ag", "Ag", "Ag", "Ag", "Ag", "Ag", "Ag", "Ag", "Ag", "Ag", "Ag", "Ag", "Ag", "Ag", "Ag", "Ag", "Ag", "Ag", "In", "In", "In", "In", "P", "P", "P", "P", "In", "In", "In", "In", "P", "P", "P", "P", "In", "In", "In", "In", "P", "P", "P", "P", "In", "In", "In", "In", "P", "P", "P", "P", "In", "In", "In", "In", "P", "P", "P", "P", "In", "In", "In", "In", "P", "P", "P", "P", "In", "In", "In", "In", "P", "P", "P", "P", "In", "In", "In", "In", "P", "P", "P", "P", "Ag", "Ag", "Ag", "Ag", "Ag", "Ag", "Ag", "Ag", "Ag", "Ag", "Ag", "Ag", "Ag", "Ag", "Ag", "Ag", "Ag", "Ag", "Ag", "Ag", "Ag", "Ag", "Ag", "Ag", "Ag", "Ag", "Ag", "Ag", "Ag", "Ag", "Ag", "Ag", "Ag", "Ag", "Ag", "Ag"], "cartesian_positions_angstrom": [[4.169, 1.523, -14.968], [8.344, 1.524, -14.968], [8.344, 7.094, -14.945], [4.17, 7.092, -14.944], [4.17, 4.305, -14.844], [8.344, 4.308, -14.843], [6.257, 0.126, -13.468], [2.083, 0.126, -13.468], [6.258, 2.926, -13.397], [2.081, 2.926, -13.397], [2.084, 5.681, -13.391], [6.254, 5.681, -13.39], [4.169, 1.524, -12.117], [8.343, 1.52, -12.116], [8.343, 7.077, -12.075], [4.169, 7.082, -12.071], [4.169, 4.304, -11.803], [8.344, 4.3, -11.802], [6.254, 6.225, -10.41], [2.077, 6.225, -10.41], [2.079, 2.108, -10.404], [6.254, 2.108, -10.403], [2.087, 8.339, -8.903], [6.262, 8.341, -8.903], [2.088, 4.167, -8.863], [6.263, 4.168, -8.862], [4.175, 4.176, -7.366], [4.174, 8.347, -7.405], [0.001, 4.176, -7.366], [-0.0, 8.347, -7.404], [4.175, 6.27, -5.907], [4.175, 2.077, -5.909], [0.0, 6.27, -5.907], [0.0, 2.077, -5.909], [6.262, 2.087, -4.428], [6.262, 6.262, -4.428], [2.087, 2.087, -4.428], [2.087, 6.262, -4.428], [6.262, 4.174, -2.952], [6.262, 0.0, -2.952], [2.087, 4.174, -2.952], [2.087, 0.0, -2.952], [0.0, 8.349, -1.476], [0.0, 4.174, -1.476], [4.174, 8.349, -1.476], [4.174, 4.174, -1.476], [0.0, 2.087, 0.0], [0.0, 6.262, 0.0], [4.174, 2.087, 0.0], [4.174, 6.262, 0.0], [2.087, 6.262, 1.476], [2.087, 2.087, 1.476], [6.262, 6.262, 1.476], [6.262, 2.087, 1.476], [2.087, 0.0, 2.952], [2.087, 4.174, 2.952], [6.262, 0.0, 2.952], [6.262, 4.174, 2.952], [4.174, 4.174, 4.428], [4.174, 8.349, 4.428], [0.0, 4.174, 4.428], [0.0, 0.0, 4.428], [4.175, 6.26, 5.9], [4.175, 2.087, 5.91], [0.001, 6.26, 5.9], [0.0, 2.087, 5.91], [6.261, 2.09, 7.388], [6.262, 6.259, 7.374], [2.087, 2.09, 7.388], [2.087, 6.258, 7.374], [2.086, 8.337, 8.854], [6.261, 8.337, 8.854], [2.087, 4.183, 8.863], [6.261, 4.184, 8.862], [4.173, 8.339, 10.343], [8.348, 8.341, 10.343], [8.348, 4.18, 10.355], [4.174, 4.178, 10.356], [8.348, 2.08, 11.844], [4.174, 2.079, 11.845], [8.345, 6.268, 11.927], [4.17, 6.266, 11.927], [6.259, 4.961, 13.014], [2.084, 4.961, 13.014], [6.256, 7.697, 13.009], [2.082, 7.697, 13.01], [2.087, 2.154, 13.07], [6.261, 2.154, 13.071], [8.346, 3.554, 14.505], [4.171, 3.555, 14.505], [4.172, 0.763, 14.497], [8.347, 0.763, 14.498], [4.171, 6.334, 14.568], [8.345, 6.334, 14.569], [2.085, 4.925, 15.978], [2.085, 7.737, 15.965], [6.259, 4.925, 15.978], [6.259, 7.737, 15.965], [6.26, 2.16, 15.986], [2.085, 2.16, 15.986], [4.172, 6.329, 17.443], [8.347, 6.329, 17.443], [4.172, 0.764, 17.423], [8.347, 0.764, 17.423], [4.172, 3.55, 17.448], [8.347, 3.55, 17.447], [2.085, 7.718, 18.898], [6.26, 7.718, 18.899], [2.085, 2.157, 18.894], [6.26, 2.157, 18.893], [2.085, 4.939, 18.934], [6.26, 4.939, 18.934], [8.348, 0.761, 20.339], [4.173, 0.761, 20.34], [8.348, 3.554, 20.392], [4.172, 3.555, 20.392], [8.348, 6.323, 20.399], [4.173, 6.324, 20.399]]}, "structure_relaxed_in_r2scan": {"lattice_angstrom": [[8.349, 0.0, 0.0], [0.0, 8.349, 0.0], [2.093, 0.72, 36.727]], "species": ["Ag", "Ag", "Ag", "Ag", "Ag", "Ag", "Ag", "Ag", "Ag", "Ag", "Ag", "Ag", "Ag", "Ag", "Ag", "Ag", "Ag", "Ag", "In", "In", "In", "In", "P", "P", "P", "P", "In", "In", "In", "In", "P", "P", "P", "P", "In", "In", "In", "In", "P", "P", "P", "P", "In", "In", "In", "In", "P", "P", "P", "P", "In", "In", "In", "In", "P", "P", "P", "P", "In", "In", "In", "In", "P", "P", "P", "P", "In", "In", "In", "In", "P", "P", "P", "P", "In", "In", "In", "In", "P", "P", "P", "P", "Ag", "Ag", "Ag", "Ag", "Ag", "Ag", "Ag", "Ag", "Ag", "Ag", "Ag", "Ag", "Ag", "Ag", "Ag", "Ag", "Ag", "Ag", "Ag", "Ag", "Ag", "Ag", "Ag", "Ag", "Ag", "Ag", "Ag", "Ag", "Ag", "Ag", "Ag", "Ag", "Ag", "Ag", "Ag", "Ag"], "cartesian_positions_angstrom": [[4.168, 1.478, -14.979], [8.343, 1.478, -14.979], [8.343, 7.058, -14.961], [4.169, 7.057, -14.961], [4.169, 4.27, -14.862], [8.343, 4.27, -14.862], [6.256, 0.103, -13.466], [2.082, 0.103, -13.466], [6.256, 2.906, -13.4], [2.081, 2.906, -13.4], [2.082, 5.657, -13.391], [6.256, 5.657, -13.391], [4.169, 1.51, -12.118], [8.344, 1.508, -12.117], [8.344, 7.058, -12.09], [4.169, 7.06, -12.088], [4.169, 4.286, -11.81], [8.344, 4.284, -11.81], [6.258, 6.241, -10.42], [2.082, 6.241, -10.42], [2.083, 2.156, -10.414], [6.257, 2.156, -10.414], [2.086, 8.368, -8.917], [6.26, 8.368, -8.917], [2.085, 4.197, -8.847], [6.26, 4.197, -8.847], [4.173, 4.186, -7.358], [4.173, 8.361, -7.419], [-0.002, 4.186, -7.358], [-0.002, 8.361, -7.419], [4.174, 6.285, -5.908], [4.174, 2.084, -5.907], [-0.0, 6.285, -5.908], [-0.0, 2.084, -5.907], [6.262, 2.087, -4.428], [6.262, 6.262, -4.428], [2.087, 2.087, -4.428], [2.087, 6.262, -4.428], [6.262, 4.174, -2.952], [6.262, 0.0, -2.952], [2.087, 4.174, -2.952], [2.087, 0.0, -2.952], [0.0, 8.349, -1.476], [0.0, 4.174, -1.476], [4.174, 8.349, -1.476], [4.174, 4.174, -1.476], [0.0, 2.087, 0.0], [0.0, 6.262, 0.0], [4.174, 2.087, 0.0], [4.174, 6.262, 0.0], [2.087, 6.262, 1.476], [2.087, 2.087, 1.476], [6.262, 6.262, 1.476], [6.262, 2.087, 1.476], [2.087, 0.0, 2.952], [2.087, 4.174, 2.952], [6.262, 0.0, 2.952], [6.262, 4.174, 2.952], [4.174, 4.174, 4.428], [4.174, 8.349, 4.428], [0.0, 4.174, 4.428], [0.0, 0.0, 4.428], [4.174, 6.26, 5.904], [4.174, 2.086, 5.911], [-0.0, 6.26, 5.904], [-0.0, 2.086, 5.911], [6.262, 2.082, 7.399], [6.262, 6.256, 7.385], [2.087, 2.082, 7.399], [2.087, 6.256, 7.385], [2.087, 8.333, 8.873], [6.261, 8.333, 8.873], [2.087, 4.176, 8.872], [6.261, 4.176, 8.872], [4.174, 8.328, 10.37], [8.349, 8.33, 10.37], [8.349, 4.185, 10.369], [4.174, 4.183, 10.369], [8.348, 2.081, 11.854], [4.173, 2.079, 11.855], [8.347, 6.255, 11.944], [4.172, 6.253, 11.944], [6.26, 4.945, 13.02], [2.085, 4.945, 13.02], [6.26, 7.691, 13.034], [2.085, 7.691, 13.034], [2.086, 2.139, 13.074], [6.261, 2.139, 13.074], [8.348, 3.545, 14.527], [4.173, 3.545, 14.527], [4.173, 0.754, 14.516], [8.348, 0.754, 14.516], [4.173, 6.325, 14.574], [8.347, 6.325, 14.574], [2.086, 4.926, 15.979], [2.086, 7.729, 15.981], [6.26, 4.926, 15.979], [6.26, 7.729, 15.981], [6.26, 2.158, 15.98], [2.086, 2.158, 15.98], [4.173, 6.33, 17.435], [8.348, 6.33, 17.435], [4.173, 0.772, 17.408], [8.348, 0.772, 17.408], [4.173, 3.555, 17.437], [8.348, 3.555, 17.437], [2.086, 7.733, 18.888], [6.261, 7.734, 18.888], [2.086, 2.169, 18.874], [6.26, 2.169, 18.874], [2.086, 4.952, 18.924], [6.261, 4.952, 18.924], [8.348, 0.787, 20.305], [4.174, 0.787, 20.305], [8.348, 3.576, 20.372], [4.174, 3.576, 20.372], [8.348, 6.352, 20.386], [4.174, 6.352, 20.386]]}}], "notes_on_the_results": {"notes": ["the chemical potentials given are in the middle of the range that the two crystals allow; the search could add or remove atoms at those, as if from a reservoir, and the interface energy includes what that gained; had the two crystals been their only source, with pure elements left over, the same cells would give about 0.9 J/m², or less if those elements reacted in turn"]}, "run_times": ["structure search with the learned potential PET-MAD, 7 runs (118 to 193 atoms): 568 to 1,097 s each on 16 vCPUs (AMD EPYC).", "r²SCAN relaxation in our DFT code, 4 runs (118 to 158 atoms): 102 to 213 s each on 16 vCPUs (AMD EPYC).", "r²SCAN single point in our DFT code (127 atoms): 784 s on 16 vCPUs (AMD EPYC).", "r²SCAN single point in our DFT code, 2 runs (118 to 148 atoms): 192 to 220 s each on 16 vCPUs (AMD EPYC, Intel Xeon).", "r²SCAN single point in our DFT code (158 atoms): 141 s on 60 vCPUs (AMD EPYC)."]}